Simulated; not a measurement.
{"formula": "TlInGeCl6", "space_group": "P312", "property": "spin–orbit splittings at the band edges", "method": {"name": "r²SCAN with spin–orbit coupling", "program": "dft", "known_error": "In our tests on 11 semiconductors with no atom heavier than tellurium, r²SCAN's split-off energies were typically 5% under the measured ones (in Carrier and Wei, arXiv:cond-mat/0403409), while its gaps are usually too narrow, and its spin splittings have had only one test against measurement (Sakano et al., arXiv:1205.3005)."}, "notes": ["The bands, and so the gap, were made self-consistent with spin–orbit coupling, with no atom moved.", "Coordinates of k are in the reciprocal axes of the conventional cell.", "The remaining notes are on the crystal's structure and ground state.", "Without spin–orbit coupling, the gap in r²SCAN+rVV10 of a halide of Tl or Pb is typically about 10% too narrow.", "With spin–orbit coupling a gap in r²SCAN+rVV10 is usually too narrow, so it needn't be nearer the real one than the gap without."], "values": {"r²SCAN_gap_without_the_coupling_eV": 2.97, "r²SCAN_gap_with_the_coupling_eV": 2.84, "valence_top_at": "Γ", "conduction_bottom_at": "near k = (0.33, 0.33, 0.29)", "valence_spin_splitting_meV": 0, "valence_spin_splitting_coefficient_α_eV_Å": "under 0.05", "conduction_spin_splitting_meV": 170}, "structure": {"cell": {"a": 6.761, "c": 6.748}, "sites": [["Tl", "1a", 0, 0, 0], ["In", "1d", "1/3", "2/3", 0.5], ["Ge", "1f", "2/3", "1/3", 0.5], ["Cl", "6l", 0.0154, 0.3793, 0.2806]], "relaxed_in": "r²SCAN+rVV10", "starting_structure": "a calculated one from the Alexandria database"}, "ground_state": {"method": "r²SCAN+rVV10", "program": "dft", "energy_above_hull_meV_per_atom": 52, "magnetic_order": "none"}, "notes_on_the_results": {"notes": ["Without the coupling, neither edge is a threefold level that lies clear of the other bands, so no split-off energy is given.", "Spins at the valence edge: the band's two branches lie within 1 meV of each other. Near Γ they have no splitting that is linear in k, or one with a coefficient under 0.05 eV Å. The fit gives about 0.048, which is too small to be resolved here.", "Spins at the conduction edge: the band's two branches lie 170 meV apart, with their spins along [0 0 1]. The edge is a valley away from the k-points at which time reversal makes them meet, so it has no linear coefficient. Of such points the band comes nearest to the edge at L, 315 meV higher, near which its branches part by 2αk, with α of 0.52 eV Å along [0 3 −2], 0.24 along [2 1 0], and next to nothing at right angles to both."]}, "run_times": {"this_property": ["r²SCAN single point, 2 runs (9 atoms): 8 s (4×4×4 k-mesh) and 17 s (150 k-points) on 4 vCPUs (Intel Xeon).", "r²SCAN single point with band energies, 2 runs (9 atoms, 4×4×4 k-mesh): 15 s (bands at 16 k-points) and 23 s (bands at 35 k-points) on 4 vCPUs (Intel Xeon).", "r²SCAN+SOC single point with band energies (9 atoms, 4×4×4 k-mesh, with a search for the band edges over many further k-points): 25 s on 16 vCPUs (Intel Xeon).", "Together these used 11 vCPU-minutes."]}}